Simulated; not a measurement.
{"formula": "NbNi2Rh", "space_group": "P4/mmm", "property": "relaxed structure and formation energy", "method": {"name": "r²SCAN", "program": "dft", "known_error": "On alloys and other crystals with few anions or none in our tests, it missed measured formation enthalpies by 0.05 eV per atom and volumes by 1.5% on average. Its competing phases and elements may have used any of our builds. Put on one zero, their energies agreed within 0.13 meV per atom in nine of ten, but about one magnetic run in fifty ended in another state."}, "notes": ["A learned potential took the relaxation's first steps, and DFT finished it. No distortion of lower symmetry was looked for, except any that an order of spins or orbitals brings, so the crystal may be unstable against one.", "The hull is built from a list of measured and predicted phases of these elements, in the same method. Most of those were relaxed by a learned potential and then loosely by DFT, which in a few left the potential's cell as it was.", "In our tests the cohesive energies of 22 transition metals missed by 0.4 eV per atom on average, and a compound carries its elements' errors in proportion.", "The states at the Fermi level are averaged over about 0.1 eV.", "The formation energy is relative to bcc Nb, ferromagnetic fcc Ni and fcc Rh."], "structure": {"cell": {"a": 3.696, "c": 3.78}, "sites": [["Nb", "1a", 0, 0, 0], ["Ni", "2e", 0, 0.5, 0.5], ["Rh", "1c", 0.5, 0.5, 0]], "relaxed_in": "r²SCAN", "before_relaxation": {"source": "a calculated one from the Alexandria database", "space_group": "P4/mmm", "cell": {"a": 3.736, "c": 3.831}, "sites": [["Nb", "1a", 0, 0, 0], ["Ni", "2e", 0, 0.5, 0.5], ["Rh", "1c", 0.5, 0.5, 0]]}}, "values": {"formation_energy_eV_per_atom": -0.372, "energy_above_hull_meV_per_atom": 10, "cohesive_energy_eV_per_atom": 5.67, "band_gap_eV": 0.0, "states_at_fermi_level_per_eV_per_atom": 0.21, "unenhanced_sommerfeld_coefficient_mJ_per_K2_per_mol_of_atoms": 0.49, "density_g_per_cm3": 10.07, "volume_Å3_per_atom": 12.91, "magnetic_order": "none", "dimensions_of_bonding": 3, "is_polar": false, "nearest_neighbours_Å": {"Nb–Rh": 2.61, "Ni–Ni": 2.61}, "neighbours": {"Nb": "4 Rh at 2.61 Å and 8 Ni at 2.64 Å [cuboctahedron]", "Ni": "4 Ni at 2.61 Å, 4 Nb at 2.64 Å and 4 Rh at 2.64 Å [cuboctahedron]", "Rh": "4 Nb at 2.61 Å and 8 Ni at 2.64 Å [cuboctahedron]"}, "shortest_distances_of_other_pairs_Å": {"Nb–Nb": 3.7, "Rh–Rh": 3.7}, "lowest_mixture_of_other_formulas": [{"formula": "NbNi3", "space_group": "Pmmn", "share_of_atoms": 0.667, "formation_energy_eV_per_atom": -0.281, "structure_is_from": "the Materials Project"}, {"formula": "NbRh3", "space_group": "P6_3/mmc", "share_of_atoms": 0.333, "formation_energy_eV_per_atom": -0.582, "structure_is_from": "the Materials Project"}], "energy_above_that_mixture_meV_per_atom": 10}, "notes_on_the_results": {"notes": ["Another structure of this formula, one from OQMD in space group Pmmn, lies 6 meV per atom below the crystal. That structure has a formation energy of −0.377 eV per atom and 12.9 Å³ per atom, and is listed with 8 atoms in its primitive cell. On its own mesh of k-points, that structure's gap is zero in r²SCAN.", "No lower state came from starting with parallel spins.", "Its electrons could fill whole bands, but these overlap the next by at least 1.77 eV."]}, "run_times": {"relaxation_and_ground_state": ["The learned potential PET-OMat, first guess at the structure, which DFT may not use (4 atoms): 11 s on 4 vCPUs (Intel Xeon).", "r²SCAN single point, 4 runs (4 atoms): from 5 s (588 k-points, light settings) to 7 s (588 k-points, spin-polarised, light settings) on 4 vCPUs (Intel Xeon), summing to 26 s.", "r²SCAN relaxation (4 atoms, 686 k-points, 6 steps): 12 s on 4 vCPUs (Intel Xeon).", "r²SCAN relaxation (4 atoms, 3,888 k-points, 4 steps): 10 s on 16 vCPUs (Intel Xeon).", "r²SCAN single point with band energies (4 atoms, 864 k-points, bands at 356 k-points): 16 s on 4 vCPUs (Intel Xeon).", "Together these used 7.0 vCPU-minutes."]}}